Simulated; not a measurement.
{"property": "XPS core-level shifts at a defect", "host": "silicon", "formula": "Si", "space_group": "Fd-3m", "defect": "Sb on a site of Si next to Sn on a site of Si", "symbol": "Sb_Si–Sn_Si(+1)", "charge": 1, "series": ["Core-level shifts of Sb in silicon", "Core-level shifts of Sn in silicon", "Core-level shifts of the host's atoms around a guest on a site of Si next to Sn on a site of Si in silicon"], "method": "Every value is calculated by DFT, and not measured, in the plane-wave PAW program VASP 6.6.1. The cell has 216 sites, on a lattice from r²SCAN in our DFT code, with one mean-value k-point, a cutoff of 320 eV and the PAW files Sb_d_GW, Si_GW and Sn_d. The start is the lowest state of this charge in an earlier search of many sites, shapes and spins, in r²SCAN and HSE06. Its relaxation is in the meta-GGA r²SCAN, as a closed shell. That state's bonds, charges and core levels are used to choose at most three atoms, within 5.5 Å of the defect. On that structure, r²SCAN, the screened hybrid HSE06 and the GGA PBEsol give each one's binding energy as the difference of two total energies (ΔSCF), without and with a whole core hole. Its electron leaves the cell, the valence electrons relax, and the atoms and the other core electrons are held. The hole has no spin, and there is no spin–orbit coupling. Such an energy holds a constant of the PAW file, so only its shift is given, from a reference in the same supercell. Our own code aligns each cell with the perfect one by its far atoms' core levels, and takes out the potential of a charged defect's images, as Kumagai and Oba's point charges (Phys. Rev. B 89, 195205) in the crystal's calculated static permittivity. The warm-ups start from neutral atoms' density, which in a charged cell draws a harmless warning from VASP's mixer (BRMIX).", "definitions": "A positive shift is to a higher binding energy. It's that between two peaks of one sample, with one Fermi level, in the limit of few defects. A defect that moves the Fermi level also moves all the peaks together, which isn't counted. A charged defect's own potential is counted, with no screening by free carriers or by a nearby defect of the other sign. The initial-state part is from the Kohn–Sham core level in the ground state, and the screening part is the rest, which is negative where the electrons screen the hole better than at the reference. The final state is the one that an SCF with a closed shell reached, and there are no satellites, widths or intensities. Few atoms lie beside a dilute defect, so a shift doesn't show that its peak could be seen. A small v is a vacancy.", "lab_check": "This method missed its lab check, whose mark was a mean miss of 25%. On 36 shifts of a host's atom with one or two known bonds changed, r²SCAN's mean miss was 0.63 eV, or 56% of the measured shifts' mean size (59% in HSE06 and 52% in PBEsol). Of the 34 that were measured at 0.3 eV or more, it gave 33 the right sign and 1 almost no shift, but it gave the smaller shift of Si–H in silicon the wrong sign. All are lines of O, C, Si, Ge or As, so no metal's line was checked, and none was measured at a lone defect in a bulk crystal. They are of the same bond at a surface, at an interface or in a film, where its strain, screening and charge differ. Our shift was too large in 13 of the 14 where our defect was charged (mostly O–H), and too small in 15 of the 22 where it was neutral. On 6 shifts between two forms of a guest, mostly in heavily doped or implanted samples, r²SCAN's mean miss was 2.55 eV (89%), with every sign right. Most of that miss is from two shifts in SiO₂ between forms of opposite charge, which it made about 2.5 times too large.", "known_error": "In our tests in r²SCAN, a cell about twice as large moved 35 shifts at 16 charged defects by a mean 0.02 eV (1.5% of their mean size) and at most 0.08, and 12 shifts at 6 neutral ones by a mean 0.04 eV (6%) and at most 0.15, at a deep defect in silicon. A cutoff of 600 eV with harder PAW files for the light elements moved 20 shifts by a mean 0.01 eV (0.7%). Like atoms' core levels in the perfect cells differ by up to 0.04 eV, and mostly by under 0.01, so a shift of under 0.1 eV means little. Searching 61 defects again, with three times the random moves, found a lower state at 7 of their 183 stable charges (4%).", "notes": ["With one k-point, atoms that should be alike beside a deep defect in silicon can differ in their places and shifts, and the most shifted of them is the one given. ", "In our tests on a few gas molecules, the frozen core of this PAW file for Si made Si 2p shifts about 10% larger than all-electron ΔSCF's in PySCF with bonds to F or Cl, and about 20% with bonds to O."], "lines": [{"line": "Sb 3d", "atom": "Sb1", "which": "the defect's own Sb", "neighbours_in_r²SCAN": "3 Si at 2.54 Å and 1 Sn at 2.74 Å", "against": "the line of Sb_Si(+1) in the same crystal", "shift_eV": {"r²SCAN": -0.15, "HSE06": -0.15, "PBEsol": -0.13}, "agreement_between_methods": "The three methods agree on the sign. They span 0.02 eV, or 14% of their mean size.", "parts_in_r²SCAN_eV": {"initial_state": -0.13, "screening": -0.02}, "alignment_and_images_included_in_r²SCAN_eV": 0.03, "reference_sites_in_r²SCAN": [{"neighbours": "4 Si at 2.56 Å"}]}, {"line": "Sn 3d", "atom": "Sn2", "which": "the defect's own Sn", "neighbours_in_r²SCAN": "3 Si at 2.52 Å and 1 Sb at 2.74 Å", "against": "the line of Sn_Si(0) in the same crystal", "shift_eV": {"r²SCAN": 0.57, "HSE06": 0.58, "PBEsol": 0.53}, "agreement_between_methods": "The three methods agree on the sign. They span 0.05 eV, or 9% of their mean size.", "parts_in_r²SCAN_eV": {"initial_state": 0.58, "screening": -0.01}, "alignment_and_images_included_in_r²SCAN_eV": 0.23, "reference_sites_in_r²SCAN": [{"neighbours": "4 Si at 2.53 Å"}]}, {"line": "Si 2p", "atom": "Si7", "which": "the Si whose bonds the defect changes most, or one of several such, which is on or near a site of its own, 2.5 Å from the nearest part of the defect", "neighbours_in_r²SCAN": "3 Si at 2.34 to 2.35 Å and 1 Sb at 2.54 Å", "against": "the line of Si in the perfect crystal", "shift_eV": {"r²SCAN": 0.57, "HSE06": 0.59, "PBEsol": 0.53}, "agreement_between_methods": "The three methods agree on the sign. They span 0.06 eV, or 11% of their mean size.", "parts_in_r²SCAN_eV": {"initial_state": 0.62, "screening": -0.05}, "alignment_and_images_included_in_r²SCAN_eV": 0.26, "reference_sites_in_r²SCAN": [{"neighbours": "4 Si at 2.36 Å"}]}], "structure_in_r²SCAN": {"shape": "One Sb lies on a 4-fold site of Si, with 3 Si at 2.54 Å and 1 Sn at 2.74 Å. One Sn lies on a 4-fold site of Si, with 3 Si at 2.52 Å and 1 Sb at 2.74 Å. Those two atoms are 2.74 Å apart.", "largest_force_eV_per_Å": 0.03, "triplet_above_the_closed_shell_at_this_structure_and_k_point_eV": 1.06, "nearest_and_most_shifted_atoms": {"columns": "atom, x, y and z (Å from the defect's middle), and initial-state shift (eV; Sb 3d, Si 2p and Sn 3d) from its own site in the perfect crystal, or for one of the defect's own atoms from its reference", "rows": ["Sb1 -0.791 0.787 0.791 -0.13", "Sn2 0.792 -0.787 -0.791 +0.58", "Si3 2.148 -2.149 0.836 +0.23", "Si4 -0.836 -2.149 -2.148 +0.23", "Si5 2.152 0.841 -2.152 +0.24", "Si6 0.771 2.207 2.206 +0.62", "Si7 -2.206 2.208 -0.771 +0.62", "Si8 -2.210 -0.774 2.211 +0.62", "Si9 3.425 -0.651 -3.425 +0.22", "Si10 0.651 -3.426 -3.425 +0.22", "Si11 3.426 -3.426 -0.650 +0.22", "Si12 -3.483 0.718 3.483 +0.29", "Si13 -0.718 3.482 3.482 +0.29", "Si14 -3.482 3.482 0.718 +0.29", "Si15 -3.470 -2.050 0.695 +0.34", "Si16 -0.694 -2.050 3.470 +0.34", "Si17 2.049 0.694 3.469 +0.33", "Si18 2.049 3.469 0.692 +0.33", "Si19 -0.692 3.470 -2.049 +0.33"]}, "references": {"Sb_Si(+1)": "One Sb lies on a 4-fold site of Si, with 4 Si at 2.56 Å.", "Sn_Si(0)": "One Sn lies on a 4-fold site of Si, with 4 Si at 2.53 Å."}, "primitive_cell_Å": ["0.0000 2.7221 -2.7221", "-2.7221 -2.7221 0.0000", "0.0000 2.7221 2.7221"], "supercell_matrix": [[-3, -6, -3], [-3, 0, 3], [-3, 0, -3]], "nearest_image_Å": 16.3}, "run_times": ["r²SCAN relaxation in VASP, with core levels and a triplet's single point, 3 runs (216 atoms): 698 to 1,178 s each on 16 vCPUs (AMD EPYC, Intel Xeon).", "r²SCAN relaxation of the perfect cell in VASP, with core levels and Bader charges (216 atoms): 466 s on 16 vCPUs (AMD EPYC).", "r²SCAN single point in VASP, and its Bader charges in critic2 (216 atoms): 447 s on 16 vCPUs (Intel Xeon).", "r²SCAN single points without a core hole and with each, in VASP, from a semilocal warm-up, 4 runs (216 atoms): 488 to 907 s each on 16 vCPUs (AMD EPYC, Intel Xeon).", "HSE06 single point without a core hole, in VASP, from a semilocal warm-up, 4 runs (216 atoms): 1,251 to 2,328 s each on 16 vCPUs (AMD EPYC, Intel Xeon).", "HSE06 single point with a core hole, in VASP, from a semilocal warm-up, 6 runs (216 atoms): 870 to 2,431 s each on 16 vCPUs (AMD EPYC, Intel Xeon).", "PBEsol single points without a core hole and with each, in VASP, from a semilocal warm-up, 4 runs (216 atoms): 297 to 663 s each on 16 vCPUs (AMD EPYC).", "PBEsol single point without a core hole, in VASP, from a semilocal warm-up (216 atoms): 156 s on 16 vCPUs (AMD EPYC)."]}